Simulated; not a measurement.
{"formula": "LiCa3Si2N5", "space_group": "C2/c", "property": "effective masses", "method": {"name": "r²SCAN without spin–orbit coupling or phonons, as the bare bands' conductivity masses, averaged over each edge's carriers at 300 K", "program": "The DFT code and BoltzTraP2 26.3.1", "known_error": "In our tests against HSE06 with spin–orbit coupling, r²SCAN's mean masses were 8% off for the electrons of 12 semiconductors and 13% off for the holes of nine, which were mostly too light."}, "notes": ["A carrier's mass is the harmonic mean over directions.", "The distance to the next band is the least at one k-point, among the states within 0.1 eV of the edge.", "Coordinates of k are in the reciprocal axes of the conventional cell.", "The remaining notes are on the crystal's structure and ground state.", "The gap in r²SCAN is typically 20 to 30% too narrow, by our tests."], "structure": {"cell": {"a": 5.144, "b": 20.377, "c": 10.343, "beta": 91.19}, "sites": [["Li", "4e", 0, 0.1274, 0.25], ["Li", "4e", 0, 0.656, 0.25], ["Ca", "8f", 0.2456, 0.2851, 0.1455], ["Ca", "8f", 0.246, 0.0899, 0.6441], ["Ca", "8f", 0.2488, 0.4811, 0.632], ["Si", "8f", 0.1902, 0.1966, 0.452], ["Si", "8f", 0.2029, 0.3952, 0.9618], ["N", "8f", 0.1265, 0.3717, 0.5771], ["N", "8f", 0.1282, 0.1763, 0.088], ["N", "8f", 0.2281, 0.2259, 0.6163], ["N", "8f", 0.2335, 0.033, 0.1223], ["N", "8f", 0.2354, 0.4021, 0.13]], "relaxed_in": "r²SCAN", "starting_structure": "a calculated one from the Materials Project"}, "values": {"electron_mass_mₑ": 1.0, "electron_masses_by_direction_mₑ": {"at 20° from a": 0.65, "at 5° from [101]": 0.84, "along b": 7.5}, "electron_density_of_states_mass_mₑ": 1.7, "effective_density_of_conduction_states_at_300_K_per_cm3": 5.5e+19, "conduction_bottom_at": "near k = (0, 0.47, 0)", "distance_to_the_next_conduction_band_eV": 0.03, "hole_mass_mₑ": 1.7, "hole_masses_by_direction_mₑ": {"at 19° from [101]": 0.98, "at 18° from [10−1]": 1.4, "along b": 13}, "hole_density_of_states_mass_mₑ": 1.9, "effective_density_of_valence_states_at_300_K_per_cm3": 6.6e+19, "valence_top_at": "zone-boundary point k = (0, 1, 0)", "distance_to_the_next_valence_band_eV": 0.14}, "ground_state": {"method": "r²SCAN", "program": "dft", "energy_above_hull_meV_per_atom": 0, "magnetic_order": "none"}, "run_times": {"this_property": ["r²SCAN single point with band energies, 5 runs (44 atoms, 20 k-points): from 15 s (bands at 38 k-points) to 95 s (bands at 263 k-points) on 16 vCPUs (AMD EPYC), summing to 4.9 min.", "BoltzTraP2, band interpolation and Boltzmann transport (44 atoms, 10 bands, 414 irreducible k-points): 5 s on 4 vCPUs (AMD EPYC).", "Together these used 78 vCPU-minutes."]}}